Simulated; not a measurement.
{"formula": "C20H18N4NiO6", "space_group": "P-1", "property": "orbital make-up of the electronic states", "method": {"name": "r²SCAN+rVV10, with Löwdin's projections of the states", "program": "our DFT code", "known_error": "In our tests on 61 crystals, our DFT code and VASP agreed within 0.05 eV on a centre and 1 point on a share nine times in ten, but another choice of orbitals often changes a share by 10 to 60% of itself, and typically moves a centre by 0.1 eV, or by 0.3 for an early metal's d and 0.7 for a metal's p."}, "notes": ["Our DFT code projects the states on free atoms' orbitals, made orthogonal by Löwdin's method, and our own script averages over energy, so counts and shares are approximate.", "A shell's centre is the mean energy of the middle 80% of its filled states, over all its element's atoms, and its marks are the means around their 10% and 90% points. Its count includes its share of the bonds, so a formally empty shell has one too.", "Energies are from the valence-band top, and states are counted down to −12 eV. A shell may have gaps between its marks, so its centre is a mean and needn't be a level. Weight in a distant band can pull a mark far out, and the centre too.", "The shares of the highest filled and the lowest empty state are means over any states that are degenerate with them. Those within 0.3 eV can differ, since a flatter band nearby can outweigh that state.", "The rest of the states lies in shells that aren't named, such as most elements' outer s, or in no orbital, as between the atoms. Most metals' empty p shells aren't projected on, so their neighbours' counts and shares take in part of that weight.", "The remaining notes are on the crystal's structure and ground state.", "Without a U, the gap in r²SCAN+rVV10 of a compound with moments on an open d shell can be several times too narrow.", "r²SCAN+rVV10 can choose the wrong magnetic order, or give one to a crystal that really has none."], "caution": "Some of these results are doubtful; see the notes after them.", "structure": {"cell": {"a": 6.454, "b": 6.964, "c": 10.195, "alpha": 79.79, "beta": 81.82, "gamma": 74.73}, "sites": [["N", "2i", 0.2203, 0.7392, 0.0565], ["N", "2i", 0.3482, 0.7001, 0.1565], ["H", "2i", 0.0439, 0.4713, 0.3733], ["H", "2i", 0.0166, 0.7972, 0.4398], ["H", "2i", 0.1158, 0.9043, 0.7611], ["H", "2i", 0.1156, 0.5553, 0.9555], ["H", "2i", 0.224, 0.3845, 0.7889], ["H", "2i", 0.3024, 0.9781, 0.8006], ["H", "2i", 0.3528, 0.9139, 0.4151], ["H", "2i", 0.3883, 0.822, 0.1841], ["H", "2i", 0.3833, 0.2225, 0.4174], ["Ni", "1a", 0, 0, 0], ["C", "2i", 0.1001, 0.5842, 0.6165], ["C", "2i", 0.1341, 0.7346, 0.5121], ["C", "2i", 0.2063, 0.5624, 0.034], ["C", "2i", 0.2511, 0.5028, 0.7083], ["C", "2i", 0.3187, 0.1924, 0.1205], ["C", "2i", 0.3197, 0.4046, 0.1216], ["C", "2i", 0.322, 0.8019, 0.4989], ["C", "2i", 0.4135, 0.5009, 0.1991], ["C", "2i", 0.436, 0.5759, 0.6985], ["C", "2i", 0.4713, 0.7242, 0.5921], ["O", "2i", 0.1428, 0.0091, 0.8021], ["O", "2i", 0.1944, 0.1699, 0.042], ["O", "2i", 0.4318, 0.0509, 0.1956]], "relaxed_in": "r²SCAN+rVV10", "starting_structure": "a measured one from the Crystallography Open Database"}, "values": {"filled_shells": {"N 2p": {"electrons_per_atom": 3.4, "centre_eV": -5.46, "lower_mark_eV": -10.6, "upper_mark_eV": -1.1}, "H 1s": {"electrons_per_atom": 0.6, "centre_eV": -6.52, "lower_mark_eV": -10.3, "upper_mark_eV": -3.3}, "Ni 3d": {"electrons_per_atom": 8.2, "centre_eV": -1.33, "lower_mark_eV": -4.3, "upper_mark_eV": -0.1}, "C 2p": {"electrons_per_atom": 2.7, "centre_eV": -4.99, "lower_mark_eV": -9.9, "upper_mark_eV": -1.1}, "O 2p": {"electrons_per_atom": 4.8, "centre_eV": -3.95, "lower_mark_eV": -8.1, "upper_mark_eV": -1.0}}, "shares_within_0.3_eV_of_the_valence_band_top_percent": {"Ni 3d": 55, "O 2p": 17, "C 2p": 13, "N 2p": 10, "the rest": 4}, "shares_within_0.3_eV_of_the_conduction_band_bottom_percent": {"C 2p": 42, "Ni 3d": 38, "N 2p": 8, "O 2p": 7, "H 1s": 1, "the rest": 5}, "shares_of_the_highest_filled_state_percent": {"Ni 3d": 56, "C 2p": 27, "N 2p": 13, "O 2p": 3, "the rest": 1}, "shares_of_the_lowest_empty_state_percent": {"Ni 3d": 44, "C 2p": 36, "O 2p": 8, "N 2p": 6, "H 1s": 1, "the rest": 5}, "other_spins_edge_below_the_valence_band_top_eV": 0.04, "other_spins_edge_above_the_conduction_band_bottom_eV": 0.11, "top_and_bottom_have_opposite_spins": false}, "ground_state": {"method": "r²SCAN+rVV10", "program": "our DFT code", "energy_above_hull_meV_per_atom": 189, "magnetic_order": "ferromagnetic", "kind_of_order_is_decided_in_this_method": false}, "notes_on_the_results": {"notes": ["What a shell has below the lowest energy that is counted, as in the 2s bands of N, O and F, is left out, so its count can be short. That limit may run through a band here, so the marks and centres of N 2p and H 1s may depend on it.", "The remaining notes are on the crystal's structure and ground state.", "Its volume ends 5% smaller than in the measured structure from which it began. The calculation leaves out thermal and zero-point expansion.", "The magnetic order is undecided, since the lowest states are too close to rank with confidence."]}, "run_times": {"this_property": ["Our DFT code, r²SCAN+rVV10 single point with density of states (49 atoms, 48 k-points, 486-point k-mesh for the density of states, spin-polarised): 4.2 min on 16 vCPUs (AMD EPYC)."]}}